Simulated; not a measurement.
{"formula": "Cr4SiSe8", "space_group": "F-43m", "property": "magnetocrystalline anisotropy and orbital moments", "method": {"name": "r²SCAN with spin–orbit coupling, in the projected form, by second variation, without the spins' canting", "program": "dft", "known_error": "On insulators with first-row d³ or high-spin d⁵ ions in our tests, it missed the measured anisotropy by up to 0.35 meV per magnetic atom. On eight of those in the DFT code, second variation missed by up to 0.13 meV, which was half of that crystal's measured value, and gave the wrong sign for one with a tiny anisotropy. r²SCAN has no unique form for spins that can tilt. On 60 random magnets with small cells, in the DFT code but with older PAW data and coarser k-meshes, the spin–orbit part in its multicollinear form, which we trust less, differed from the projected form's by a median of 21%, and had the other sign for 6."}, "notes": ["In the calculated order, spins are parallel out to 3.46 Å, and opposed in 2/3 of the Cr–Cr pairs at 3.90 Å. The real crystal's pattern can be another.", "The anisotropy is for 0 K, and includes the dipolar energy. We haven't tested the orbital moments against measurements.", "An element's sites are numbered as they come in the structure.", "The remaining notes are on the crystal's structure and ground state.", "r²SCAN can choose the wrong magnetic order, or give one to a crystal that really has none."], "caution": "Some of these results are doubtful; see the notes after them.", "values": {"anisotropy_constant_MJ_per_m3": -0.02, "anisotropy_energy_meV_per_magnetic_atom": -0.0088, "easy_plane_at_right_angles_to": "c", "direction_is_clear_of_the_known_error": false, "orbital_moments_μB": {"spins along c": {"Se2": 0.008}, "spins along a": {"Se2": 0.009}}}, "structure": {"cell": {"a": 10.414}, "sites": [["Cr", "16e", 0.3825, 0.3825, 0.3825], ["Si", "4a", 0, 0, 0], ["Se", "16e", 0.1294, 0.1294, 0.1294], ["Se", "16e", 0.6183, 0.6183, 0.6183]], "relaxed_in": "r²SCAN", "starting_structure": "a calculated one, made by putting other elements into a structure from the Materials Project or the Crystallography Open Database and relaxing it with the learned potential PET-OMat"}, "ground_state": {"method": "r²SCAN", "program": "dft", "energy_above_hull_meV_per_atom": 40, "magnetic_order": "antiferromagnetic"}, "notes_on_the_results": {"notes": ["Spin–orbit coupling is added to the collinear state by second variation. In r²SCAN the spin moments within atomic spheres are Cr ±2.89, Se2 ±0.15 μB. Without spin–orbit coupling, and on a rough k-mesh, the gap is about 0.5 eV.", "The spins come out lying in the plane at right angles to c. Along c they cost 0.0088 meV per magnetic atom more, so K = −0.0201 MJ/m³, to within about 0.0015 from the k-points and their smearing. K is less than semilocal functionals usually miss by in an insulator, so which direction is easier isn't settled. The order has less symmetry than the crystal, and this is for the domain whose spins are reversed by the shortest step along [011] and kept by that along [110].", "In meV per magnetic atom, the energy along a less that along c is made of +0.0165 from spin–orbit coupling in second variation and −0.0254 from the dipolar fields between the atoms (without a sample's shape). Half the change in each element's spin–orbit energy is Cr +0.0073, Si +0.0000, Se +0.0086. That splits what two elements cause together equally between them, and would add up to the first part if second order were exact.", "Orbital moments are means over a site's atoms, projected on orthogonalised (Löwdin) atomic orbitals, in second variation, and positive where parallel to the atom's spin.", "The dipolar part is summed over the spin density of the run without spin–orbit coupling. It leaves out each atom's field on itself, taking an atom to be all the points that lie nearest to it.", "In its projected form, r²SCAN sees the spin density only along the direction that is being tested, so a tilt of the spins away from that direction has no exchange field. Symmetry lets the spins cant when they lie along some of these directions. The projected form leaves out the energy of that canting, which can exceed the whole anisotropy, and reverse its sign. Second variation in the multicollinear form, which includes canting but can also give an ion a false anisotropy, above all one of spin ½, would make the whole energy along a less that along c −0.0088 meV per magnetic atom, in place of −0.0088.", "The finest k-mesh has 256 points, with a smearing of 0.05 eV. The directions are compared by their free energies at that smearing. The PAW data and the cutoff, of 528 eV, are the defaults of the DFT code.", "The remaining notes are on the crystal's structure and ground state.", "Without a U, the gap in r²SCAN of a compound with moments on an open d shell can be several times too narrow."]}, "run_times": {"this_property": ["r²SCAN single point (26 atoms, 32 k-points, spin-polarised): 22 s on 8 vCPUs (Intel Xeon).", "NumPy and SciPy, dipolar sum over the spin density: 14 s on 8 vCPUs (Intel Xeon).", "r²SCAN single point with force-theorem magnetic anisotropy, continued from the converged state, 3 runs (26 atoms, 32 k-points, spin-polarised): from 1.8 min to 6.9 min (256-point k-mesh for the non-self-consistent bands) on 8 vCPUs (Intel Xeon), summing to 13 min.", "Together these used 1.9 vCPU-hours."]}}